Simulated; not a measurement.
{"formula": "MgHf3Mn2", "space_group": "P4/mmm", "property": "electric field gradients and quadrupole couplings", "method": {"name": "r²SCAN", "program": "dft", "known_error": "In our tests on 74 crystals, 83 quadrupole couplings of various elements lay typically 10% from the measured ones, and within 25% four times in five, though small ones can be far off."}, "notes": ["The gradients are for atoms at rest. Vzz is the tensor's principal value of largest size. A coupling is the size of eQVzz/h, for the isotope's tabulated quadrupole moment Q (Stone, IAEA, INDC(NDS)-0833, 2021). A site's number counts its element's sites in the structure's order.", "Spin–orbit coupling is left out, which can move the gradients at and beside Hf. In our tests it moved some heavy elements' by next to nothing, and Bi's in Bi₂Se₃ by over half."], "caution": "Some of these results are doubtful; see the notes after them.", "structure": {"cell": {"a": 3.176, "c": 10.68}, "sites": [["Mg", "1a", 0, 0, 0], ["Hf", "1d", 0.5, 0.5, 0.5], ["Hf", "2h", 0.5, 0.5, 0.2146], ["Mn", "2g", 0, 0, 0.3447]], "relaxed_in": "r²SCAN", "starting_structure": "a guess, made by putting other elements into a known structure and scaling its cell"}, "values": {"sites": {"Mg": {"Vzz_1e21_V_per_m2": -0.27, "asymmetry": 0.0, "isotope": "25Mg", "quadrupole_coupling_size_MHz": 1.31, "highest_NQR_line_MHz": 0.392}, "Hf1": {"Vzz_1e21_V_per_m2": -9.01, "asymmetry": 0.0, "isotope": "177Hf", "quadrupole_coupling_size_MHz": 734, "highest_NQR_line_MHz": 157}, "Hf2": {"Vzz_1e21_V_per_m2": 15.7, "asymmetry": 0.0, "isotope": "177Hf", "quadrupole_coupling_size_MHz": 1276, "highest_NQR_line_MHz": 273}, "Mn": {"Vzz_1e21_V_per_m2": 1.9, "asymmetry": 0.0, "Vzz_axis": "along c", "isotope": "55Mn", "quadrupole_coupling_size_MHz": 15.2, "highest_NQR_line_MHz": 4.55}}}, "ground_state": {"method": "r²SCAN", "program": "dft", "energy_above_hull_meV_per_atom": 127, "magnetic_order": "none"}, "notes_on_the_results": {"notes": ["By Löwdin's projections, Mn's d orbitals hold 6.02 electrons, and dxy + dx²−y² − (dxz + dyz)/2 − dz² is −0.01, with z along the axis of Vzz. These counts move charge from anions to cations, so they compare only between sites with like neighbours, and to about 0.03 electron. A positive imbalance makes Vzz more positive, but uneven p orbitals, which aren't counted, often outweigh it.", "At Mg, Hf1 and Hf2, a coarser mesh of k-points may change the gradient by up to a quarter, or by 0.04 × 10²¹ V/m² where it is small."]}, "run_times": {"this_property": ["r²SCAN single point with electric field gradients (6 atoms, 3,610 k-points): 15 s on 16 vCPUs (AMD EPYC).", "r²SCAN single point with electric field gradients (6 atoms, 1,734 k-points): 28 s on 4 vCPUs (AMD EPYC).", "r²SCAN single point (6 atoms, 768 k-points): 19 s on 4 vCPUs (AMD EPYC).", "Together these used 7.1 vCPU-minutes."]}}